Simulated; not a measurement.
{"material": "R-3 Mo₃Te₄(11-20) on Pm-3m ThTe(100)", "family": "joints between two conductors", "design": {"substrate": "ThTe", "film": "Mo3Te4", "fit": 1}, "method": "One abrupt interface between two stoichiometric slabs in vacuum, at 0 K, with the film strained to the substrate. Indices are on the axes of each space group's standard setting. Each crystal was relaxed beforehand in r²SCAN+rVV10 in VASP. The learned potential PET-MAD ranked its faces and endings, and with D3 chose the arrangement, and but for magnetic metals and some other magnets set the film's thinning and inner displacements and each slab's far face, which DFT holds as they are. r²SCAN+rVV10 in our DFT code (PAW, 480 eV, dipole correction) relaxed up to 6 Å on each side of the interface, and the same atoms of each slab alone, for up to three pairs of endings. The values are those of the pair with the highest work of separation less the cost of its two cuts, which is the potential's less what the bare slabs gain in DFT.", "check_against_measurements": {"summary": "The works were compared with published values for 30 pairs. The 6 pairs of solid elements, whose values rest on estimated surface energies, were 0.27 J/m² off (root mean square), but the 24 of a metal on a carbide, nitride or boride, mostly measured as liquid drops and then raised by 28% (the median by which the solid metals' calculated surface energies exceed their liquids' measured surface tensions), were 1.3 J/m² too high on average, and their differences hardly beat predicting none (1.15 against 1.26 J/m²). The work functions of 41 faces, nearly all of elements, were 0.31 eV off, and 0.11 eV too low on average. Works between other compounds, and the distance, are unchecked. About a fifth of the library was added after this comparison: most of its magnets, ordered alloys and semimetals, every crystal of over 24 atoms, and those with Pr, Nd or a noble gas.", "properties": {"work of separation": {"bar": "missed, with an error in a change of 1.18 J/m², against a bar of 0.45 and 1.44 for predicting no change", "least_change_taken_as_resolved": "1.45 J/m²"}, "contact potential": {"bar": "missed, with an error in a change of 0.41 eV, against a bar of 0.30 and 0.82 for predicting no change", "least_change_taken_as_resolved": "0.45 eV"}}}, "warnings": ["Nothing tests how far the two crystals would react in time, or whether this interface could be grown. Other faces, endings or oxygen contents can give very different values."], "caution": "Some of these results are doubtful; see the notes after them.", "substrate": {"formula": "ThTe", "space_group": "Pm-3m", "lattice_lengths_A": [3.852, 3.852, 3.852], "face": "(100)", "cells_in_the_ending": 1, "outer_planes_before_relaxing": "Th, Te at 1.9 Å", "on_the_relaxed_bare_face": "each element's outermost atom lies at a depth of 0.0 Å for Th and 1.8 Å for Te", "bare_work_function_eV": 3.98}, "film": {"formula": "Mo3Te4", "space_group": "R-3", "lattice_lengths_A": [10.278, 10.278, 11.773], "face": "(11-20)", "cells_in_the_ending": 1, "outer_planes_before_relaxing": "Te, Te at 1.3 Å, MoTe at 1.8 Å, Mo₂ at 2.4 Å (the cut goes through a plane of Te₂, and leaves it partly filled, with Te)", "on_the_relaxed_bare_face": "each element's outermost atom lies at a depth of 0.0 Å for Te and 1.6 Å for Mo", "note": "The lattice lengths are the unstrained crystal's, and the bare levels the strained film's.", "bare_work_function_eV": 5.12}, "fit": "2 cells of Mo₃Te₄(11-20) on 9 of ThTe(100), with [0001] along [010], in 133.5 Å² and 138 atoms; the film is strained by −1.8% and −2.6% in the plane and +2.2% along its normal", "values": {"work_of_separation_J_per_m2": 2.52, "shortest_distance_across_A": 3.05, "contact_potential_eV": 1.14}, "standard_errors": {}, "definitions": {"work_of_separation_J_per_m2": "The energy to part the interface into two relaxed slabs, with the film still strained.", "shortest_distance_across_A": "The shortest distance between an atom of the substrate and one of the film.", "contact_potential_eV": "The film's work function less the substrate's, on the bare faces that join."}, "search": ["the learned potential PET-MAD, with D3's dispersion, relaxed 32 placings of 2 pairs of endings, and has a work of separation of 2.41 J/m² for this one", "ThTe ends, before relaxing and in one cell of its face, in Th, Te at 1.9 Å", "Mo₃Te₄ ends, before relaxing and in one cell of its face, in Te, Te at 1.3 Å, MoTe at 1.8 Å, Mo₂ at 2.4 Å (the cut goes through a plane of Te₂, and leaves it partly filled, with Te)"], "other_endings": [], "bonding": "shortest distance across 3.05 Å (Mo–Th, the film's atom first); contacts within 1.17 times their covalent radii and 0.7 Å of both atoms' shortest: Mo–Th 7.5 per nm² at 3.05–3.68 Å, Te–Th 17.2 per nm² at 3.05–3.64 Å", "structure": {"cell_A": [[-11.556, 0.0, 0.0], [-3.852, -11.556, 0.0], [0.0, 0.0, 40.32]], "symbols": "Te Th Te Th Te Th Te Th Te Th Te Th Te Th Te Th Te Th Te Th Te Th Te Th Te Th Te Th Te Th Te Th Te Th Te Th Te Th Te Th Te Th Te Th Te Th Te Th Te Th Te Th Te Th Te Te Mo Te Mo Mo Te Te Mo Mo Te Mo Te Te Te Te Mo Te Mo Mo Te Te Mo Mo Te Mo Te Te Te Te Mo Te Mo Mo Te Te Mo Mo Te Mo Te Te Te Te Mo Te Mo Mo Te Te Mo Mo Te Mo Te Te Te Te Mo Te Mo Mo Te Te Mo Mo Te Mo Te Te Te Te Mo Te Mo Mo Te Te Mo Mo Te Mo Te Te", "substrate_atoms": 54, "positions_from_the_learned_potential_A": [[-9.63, -5.77, 6.64], [-11.56, -7.71, 8.36], [-9.63, -5.78, 10.41], [-11.57, -7.7, 12.28], [-9.59, -5.74, 14.2], [-11.52, -7.62, 16.0], [-9.63, -1.92, 6.64], [-11.56, -3.85, 8.36], [-9.63, -1.92, 10.41], [-11.58, -3.86, 12.25], [-9.73, -1.95, 14.07], [-11.54, -3.84, 15.99], [-5.78, -5.77, 6.64], [-7.71, -7.71, 8.36], [-5.78, -5.78, 10.41], [-7.67, -7.68, 12.28], [-5.71, -5.82, 14.3], [-7.81, -7.73, 16.18], [-5.78, -1.92, 6.64], [-7.71, -3.85, 8.36], [-5.78, -1.92, 10.41], [-7.68, -3.85, 12.33], [-5.81, -2.05, 14.31], [-7.53, -4.1, 16.35], [-9.63, -9.63, 6.64], [-7.71, -0.0, 8.36], [-9.63, -9.63, 10.41], [-7.7, -0.02, 12.37], [-9.6, -9.52, 14.01], [-7.98, -0.75, 16.34], [-1.93, -5.77, 6.64], [-3.85, -7.71, 8.36], [-13.48, -5.78, 10.41], [-3.85, -7.73, 12.35], [-1.97, -5.79, 14.18], [-3.87, -7.64, 16.27], [-1.93, -1.92, 6.64], [-3.85, -3.85, 8.36], [-1.92, -1.92, 10.41], [-3.86, -3.87, 12.35], [-2.02, -1.95, 14.28], [-3.72, -3.85, 16.36], [-5.78, -9.63, 6.64], [-3.85, -0.0, 8.36], [-5.78, -9.63, 10.41], [-3.85, -0.0, 12.25], [-5.76, -9.63, 14.29], [-7.91, -11.47, 15.87], [-13.48, -9.63, 6.64], [-0.0, -0.0, 8.36], [-13.48, -9.63, 10.41], [-3.86, -11.54, 12.29], [-13.44, -9.73, 14.46], [-0.07, -0.16, 16.09], [-5.73, -8.68, 33.68], [-7.8, -5.94, 32.49], [-7.9, -8.69, 32.0], [-7.86, -11.39, 31.88], [-5.65, -7.27, 31.33], [-5.68, -9.88, 31.14], [-10.21, -8.55, 30.56], [-3.35, -8.44, 30.52], [-7.91, -7.15, 29.89], [-7.92, -9.79, 29.63], [-5.73, -5.56, 29.2], [-5.61, -8.36, 28.95], [-5.78, -11.1, 28.61], [-5.79, -0.15, 28.49], [-7.76, -8.2, 27.31], [-11.62, -8.79, 27.16], [-4.09, -5.74, 26.84], [-3.95, -8.51, 26.63], [-9.47, -10.12, 26.17], [-5.65, -1.18, 25.92], [-6.33, -5.63, 25.29], [-7.22, -11.35, 25.27], [-4.04, -4.25, 24.64], [-4.07, -6.87, 24.39], [-9.6, -8.47, 23.93], [-9.46, -11.24, 23.72], [-13.48, -8.2, 23.39], [-5.79, -8.79, 23.25], [-3.93, -5.34, 22.07], [-7.72, -5.78, 21.92], [-7.92, -8.54, 21.69], [-7.94, -11.36, 21.38], [-5.66, -7.24, 20.89], [-5.71, -9.89, 20.76], [-10.24, -8.35, 20.33], [-3.45, -8.47, 19.86], [-7.92, -7.08, 19.46], [-8.07, -9.62, 19.25], [-5.64, -5.75, 18.34], [-5.89, -8.55, 18.49], [-6.07, -11.33, 18.29], [-10.14, -10.07, 17.54], [-9.59, -2.9, 33.68], [-0.1, -0.16, 32.49], [-11.75, -2.91, 32.0], [-11.71, -5.61, 31.88], [-9.5, -1.5, 31.33], [-9.54, -4.1, 31.14], [-2.51, -2.77, 30.56], [-7.2, -2.66, 30.52], [-11.76, -1.37, 29.89], [-11.78, -4.01, 29.63], [-13.43, -11.33, 29.2], [-9.46, -2.59, 28.95], [-9.63, -5.32, 28.61], [-13.5, -5.92, 28.49], [-11.62, -2.42, 27.31], [-3.92, -3.01, 27.16], [-11.79, -11.52, 26.84], [-7.8, -2.73, 26.63], [-1.77, -4.34, 26.17], [-13.36, -6.96, 25.92], [-14.04, -11.41, 25.29], [-11.07, -5.57, 25.27], [-11.75, -10.03, 24.64], [-7.92, -1.09, 24.39], [-1.9, -2.69, 23.93], [-13.32, -5.46, 23.72], [-5.78, -2.42, 23.39], [-9.64, -3.01, 23.25], [-11.67, -11.13, 22.05], [-0.12, -0.15, 21.97], [-11.8, -2.86, 21.63], [-11.64, -5.63, 21.45], [-9.58, -1.47, 20.83], [-9.52, -4.05, 20.64], [-2.64, -2.87, 20.04], [-7.3, -2.52, 19.38], [-11.92, -1.42, 19.44], [-11.87, -4.03, 19.24], [-13.7, -11.27, 18.62], [-9.9, -2.55, 18.34], [-9.74, -5.5, 18.08], [-13.39, -5.91, 17.9]], "relaxed_positions_A": [[-9.63, -5.77, 6.64], [-11.56, -7.71, 8.36], [-9.63, -5.78, 10.41], [-11.57, -7.72, 12.29], [-9.62, -5.75, 14.17], [-11.52, -7.59, 16.02], [-9.63, -1.92, 6.64], [-11.56, -3.85, 8.36], [-9.63, -1.92, 10.41], [-11.56, -3.85, 12.25], [-9.68, -1.94, 14.1], [-11.52, -3.83, 16.03], [-5.78, -5.77, 6.64], [-7.71, -7.71, 8.36], [-5.78, -5.78, 10.41], [-7.67, -7.69, 12.27], [-5.71, -5.83, 14.29], [-7.81, -7.74, 16.22], [-5.78, -1.92, 6.64], [-7.71, -3.85, 8.36], [-5.78, -1.92, 10.41], [-7.69, -3.85, 12.32], [-5.81, -2.01, 14.29], [-7.64, -4.09, 16.32], [-9.63, -9.63, 6.64], [-7.71, -0.0, 8.36], [-9.63, -9.63, 10.41], [-7.69, -0.01, 12.37], [-9.57, -9.52, 14.04], [-8.0, -0.77, 16.45], [-1.93, -5.77, 6.64], [-3.85, -7.71, 8.36], [-13.48, -5.78, 10.41], [-3.85, -7.72, 12.35], [-1.96, -5.77, 14.17], [-3.87, -7.69, 16.32], [-1.93, -1.92, 6.64], [-3.85, -3.85, 8.36], [-1.92, -1.92, 10.41], [-3.86, -3.86, 12.35], [-2.0, -1.94, 14.28], [-3.81, -3.92, 16.3], [-5.78, -9.63, 6.64], [-3.85, -0.0, 8.36], [-5.78, -9.63, 10.41], [-3.86, 0.0, 12.26], [-5.77, -9.66, 14.27], [-7.87, -11.48, 15.96], [-13.48, -9.63, 6.64], [-0.0, -0.0, 8.36], [-13.48, -9.63, 10.41], [-3.85, -11.54, 12.3], [-13.45, -9.69, 14.43], [-0.03, -0.15, 16.14], [-5.72, -8.65, 33.75], [-7.78, -5.92, 32.56], [-7.88, -8.66, 32.06], [-7.84, -11.36, 31.95], [-5.63, -7.25, 31.4], [-5.67, -9.86, 31.2], [-10.19, -8.52, 30.63], [-3.33, -8.41, 30.59], [-7.89, -7.12, 29.96], [-7.91, -9.76, 29.7], [-5.71, -5.53, 29.26], [-5.59, -8.34, 29.02], [-5.76, -11.08, 28.67], [-5.78, -0.12, 28.55], [-7.75, -8.17, 27.38], [-11.6, -8.76, 27.23], [-4.07, -5.72, 26.9], [-3.93, -8.48, 26.7], [-9.46, -10.09, 26.23], [-5.63, -1.16, 25.98], [-6.32, -5.61, 25.35], [-7.2, -11.32, 25.33], [-4.03, -4.22, 24.7], [-4.05, -6.84, 24.46], [-9.58, -8.44, 23.99], [-9.45, -11.21, 23.78], [-13.46, -8.18, 23.46], [-5.77, -8.77, 23.31], [-3.92, -5.33, 22.14], [-7.74, -5.77, 21.99], [-7.9, -8.54, 21.75], [-7.9, -11.36, 21.47], [-5.68, -7.2, 20.92], [-5.7, -9.86, 20.8], [-10.22, -8.35, 20.42], [-3.49, -8.45, 19.86], [-7.92, -7.11, 19.51], [-8.06, -9.65, 19.32], [-5.69, -5.71, 18.36], [-5.93, -8.5, 18.49], [-6.03, -11.26, 18.37], [-10.12, -10.02, 17.55], [-9.57, -2.87, 33.75], [-0.08, -0.14, 32.56], [-11.74, -2.88, 32.06], [-11.69, -5.59, 31.95], [-9.48, -1.47, 31.4], [-9.52, -4.08, 31.2], [-2.49, -2.75, 30.63], [-7.18, -2.64, 30.59], [-11.75, -1.35, 29.96], [-11.76, -3.98, 29.7], [-13.42, -11.31, 29.26], [-9.44, -2.56, 29.02], [-9.61, -5.3, 28.67], [-13.48, -5.9, 28.55], [-11.6, -2.4, 27.38], [-3.9, -2.99, 27.23], [-11.77, -11.49, 26.9], [-7.78, -2.71, 26.7], [-1.75, -4.32, 26.23], [-13.34, -6.93, 25.98], [-14.02, -11.39, 25.35], [-11.05, -5.55, 25.33], [-11.73, -10.0, 24.7], [-7.9, -1.06, 24.46], [-1.88, -2.67, 23.99], [-13.3, -5.44, 23.78], [-5.76, -2.4, 23.46], [-9.62, -2.99, 23.31], [-11.65, -11.12, 22.13], [-0.1, -0.12, 22.01], [-11.79, -2.85, 21.68], [-11.64, -5.62, 21.52], [-9.58, -1.46, 20.87], [-9.54, -4.04, 20.69], [-2.61, -2.85, 20.1], [-7.31, -2.52, 19.38], [-11.89, -1.4, 19.49], [-11.86, -4.02, 19.31], [-13.68, -11.26, 18.7], [-9.94, -2.57, 18.37], [-9.76, -5.54, 18.12], [-13.39, -5.86, 17.88]], "largest_force_eV_per_A": 0.068}, "notes_on_the_results": {"warnings": ["The joined cell has rearranged, moving an atom of Te in Mo₃Te₄ by 4.0 Å, and another search could end elsewhere.", "The crystals have begun to react or mix, and the values include that. These atoms have lost at least half of their shortest bonds to their own crystal, and are bonded to the other: 2 Te of Mo₃Te₄ (from Mo to Th)."]}, "run_times": ["structure search with the learned potential PET-MAD and D3 (138 atoms): 255 s on 16 vCPUs (AMD EPYC).", "r²SCAN+rVV10 relaxation of a slab in our DFT code, 2 runs (84 to 138 atoms): 295 to 538 s each on 16 vCPUs (Intel Xeon).", "r²SCAN+rVV10 single point of a slab in our DFT code (138 atoms): 461 s on 60 vCPUs (Intel Xeon).", "r²SCAN+rVV10 relaxation of a slab in our DFT code (54 atoms): 394 s on 16 vCPUs (AMD EPYC).", "r²SCAN+rVV10 single point of a slab in our DFT code (54 atoms): 548 s on 16 vCPUs (Intel Xeon).", "r²SCAN+rVV10 single point of a slab in our DFT code (84 atoms): 293 s on 16 vCPUs (Intel Xeon)."]}